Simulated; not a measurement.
{"material": "amorphous Zr₃₆La₂₆Si₂₆Ti₁₂ oxide", "nominal_atomic_percent": {"La": 9.06, "O": 65.16, "Si": 9.06, "Ti": 4.18, "Zr": 12.54}, "how_its_cells_were_made": "The learned potential PET-MAD-S 1.6 cooled 6 melts of about 100 atoms (starting temperature 3900 to 4400 K) at 87 to 97 K/ps, with its pressure corrected to DFT's, to 45% of their starting temperature, and then to 300 K in a few ps. VASP, in r²SCAN+rVV10 without spin, then relaxed each glass's atoms and volume at 0 K. Springs kept the hot anions from pairing. So fast a quench leaves more disorder than a real glass has, and the composition may really crystallise or unmix.", "cell": "Number 6 of 6. One cell's values scatter about the glass's.", "atoms_in_the_cell": {"La": 8, "O": 64, "Si": 9, "Ti": 4, "Zr": 13}, "structure": {"method": "A learned potential's quench, last relaxed in r²SCAN+rVV10 by our DFT code.", "cubic_cell_side_angstrom": 10.893, "positions_angstrom": {"La": [[5.71, 3.65, 6.94], [7.54, 4.33, 1.11], [9.63, 9.42, 8.3], [3.3, 3.9, 3.69], [4.35, 9.24, 0.42], [4.06, 7.28, 7.66], [1.11, 0.34, 0.36], [2.97, 10.55, 6.78]], "O": [[1.6, 3.43, 8.47], [7.57, 10.85, 1.42], [7.96, 10.72, 7.28], [8.19, 6.88, 5.27], [8.16, 0.78, 9.92], [7.32, 6.17, 2.83], [10.25, 8.43, 6.17], [1.08, 7.72, 4.28], [8.08, 4.91, 7.19], [9.71, 9.76, 10.81], [1.56, 1.75, 6.63], [0.12, 9.5, 2.35], [9.95, 2.43, 4.82], [4.28, 9.48, 8.39], [9.09, 6.21, 10.66], [6.52, 1.97, 8.4], [3.34, 1.62, 3.99], [9.05, 8.21, 3.52], [2.0, 5.89, 7.7], [8.58, 4.7, 4.41], [0.73, 7.15, 0.87], [9.94, 3.77, 1.26], [5.55, 7.03, 0.52], [9.24, 10.85, 3.92], [4.34, 9.46, 4.97], [5.81, 8.72, 2.81], [9.94, 6.17, 2.69], [1.33, 5.36, 10.22], [5.07, 4.86, 1.83], [3.02, 1.83, 0.2], [6.76, 9.1, 9.59], [2.05, 9.26, 10.58], [8.49, 3.44, 9.71], [0.79, 3.85, 3.12], [3.49, 7.59, 2.0], [2.46, 8.27, 6.37], [4.29, 4.06, 9.78], [7.87, 2.77, 2.92], [10.43, 5.0, 8.22], [9.86, 1.18, 1.06], [0.16, 5.31, 5.62], [7.53, 2.63, 5.62], [1.1, 1.2, 2.64], [5.31, 0.19, 6.59], [3.7, 1.88, 8.19], [8.29, 7.26, 8.35], [4.02, 6.63, 4.29], [3.36, 7.1, 9.96], [5.11, 0.4, 10.13], [10.51, 0.07, 6.25], [5.76, 5.96, 6.93], [0.54, 7.85, 8.64], [3.37, 3.7, 6.3], [6.34, 2.61, 0.0], [9.85, 2.28, 7.35], [2.53, 4.82, 1.58], [0.51, 0.38, 8.66], [3.04, 10.29, 2.33], [1.78, 10.34, 4.52], [6.92, 10.47, 4.71], [6.88, 5.48, 9.67], [6.29, 8.57, 6.55], [5.85, 4.05, 4.43], [7.99, 8.27, 1.22]], "Si": [[5.76, 9.83, 5.63], [7.4, 2.23, 9.73], [2.39, 0.5, 3.35], [1.1, 4.95, 8.68], [2.61, 2.8, 7.39], [7.36, 3.54, 4.24], [8.8, 0.16, 0.41], [0.16, 1.21, 7.32], [8.66, 6.38, 3.76]], "Ti": [[7.32, 6.86, 6.8], [1.54, 7.57, 10.12], [4.38, 2.14, 10.09], [8.63, 5.22, 9.06]], "Zr": [[8.58, 0.85, 5.65], [7.3, 7.39, 10.42], [10.27, 2.41, 2.83], [7.56, 9.58, 2.92], [3.87, 5.42, 0.23], [9.71, 4.04, 6.18], [6.09, 10.62, 8.48], [10.72, 9.5, 4.42], [9.98, 8.06, 1.54], [0.81, 7.08, 6.35], [0.5, 5.08, 1.51], [2.94, 8.37, 3.8], [5.32, 6.72, 2.74]]}}, "density": {"method": "The volume that VASP's r²SCAN+rVV10 gave after the learned potential's quench.", "known_error": "It was 4% from the measured density (root mean square) in 45 oxide glasses and dense films.", "g_per_cm3": 4.84}, "thermal_conductivity": {"method": "Calculated by the harmonic theory of Allen and Feldman, in r²SCAN+rVV10 without spin, by our plane-wave PAW DFT code. That relaxed the cell's atoms again at its volume, to 0.003 eV/Å, and found its force constants by perturbation theory, at 500 eV and Γ. They were interpolated to 4×4×4 wavevectors, with the long-ranged forces of the Born charges. A mode's diffusivity sums its couplings to the others by the heat flux, and we gave that sum's delta function a Gaussian's standard deviation of 1.2 meV, which is four spacings of the lower half of the modes. The modes have Bose–Einstein statistics, and the structure is frozen at every temperature. Anharmonicity, the long free paths of sound waves, any electrons' heat and a film's interfaces are left out.", "known_error": "It usually reads low, and it failed its check on films. For about 55 bulk oxide glasses at room temperature, it gave a median 0.8 of the measured value, and 0.65 to 1.1 for eight in ten. About a quarter of those were measured as diffusivities, which we multiplied by our own heat capacities. For 19 oxide and nitride films the median was 0.8 too, but that range was 0.5 to 1.6, and it predicted the changes between one laboratory's films no better than assuming none. In–Zn and In–Ga–Zn oxides read 0.45 to 0.75, and no oxide of Hf or Zr could be checked. Other temperatures are nearly unchecked, and the cold values can be much lower still, as Si₃N₄'s was at 100 K.", "cautions": ["Some of these results are doubtful; see the notes after them."], "at_300_k_w_per_m_k": 0.781, "along_x_y_and_z_at_300_k_w_per_m_k": [0.772, 0.823, 0.748], "by_temperature_w_per_m_k": {"100 K": 0.392, "150 K": 0.541, "200 K": 0.649, "250 K": 0.726, "300 K": 0.781, "400 K": 0.85, "500 K": 0.89, "600 K": 0.914}, "notes_on_the_results": {"cautions": ["In this cell, some interpolated modes away from Γ are imaginary, and are left out."]}}, "dielectric_response": {"method": "Perturbation theory in r²SCAN+rVV10 by our DFT code, on a shifted 2×2×2 mesh, with the ions' part from the harmonic modes at Γ. One soft mode can dominate that part in a cell.", "known_error": "These weren't themselves checked against measurements. In 356 oxide cells both constants were a median 2% above those of a method in VASP, whose static constant erred by about 25% against measured oxides. That one was 1.6 to 1.8 times too high for five of nine films with much La or Zr, and only 0.4 to 0.6 of the four highest measured constants, those of Nb₂O₅, SrTa₂O₆, LaLuO₃ and a bismuth borate.", "electronic_dielectric_constant": 3.96, "static_dielectric_constant": 18.5, "mean_born_charges_e": {"La": 4.2, "O": -2.29, "Si": 3.49, "Ti": 4.45, "Zr": 4.89}}, "run_times": ["r²SCAN+rVV10 relaxation, perturbation theory with a field and Allen–Feldman sums in our DFT code (98 atoms): 549 s on 16 vCPUs (AMD EPYC)."]}